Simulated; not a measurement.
{"formula": "La4IrAsSe2", "space_group": "P2/m", "property": "Bader charges", "method": {"name": "r²SCAN+rVV10, with Bader's analysis of the density", "program": "our DFT code", "known_error": "In our tests on over 100 crystals, our DFT code's and VASP's mean charges of an element differed by 0.01 e in the median, and by about 0.3 e at most, in perchlorates, where our DFT code's match a calculation with all the electrons."}, "notes": ["Sites are numbered by element in the order of the structure's list, and are given only where an element's atoms differ by 0.05 e or more.", "A Bader charge is not an oxidation state: in a salt it's usually smaller, and in an alloy it also counts how the atoms share the space.", "Our own script averages the atoms' charges, and gives any maximum of the density on a bond between two like atoms of a non-metal or metalloid to those atoms.", "Electrons between the atoms, as in an electride, count as an atom's unless the density has a maximum there.", "The values leave out spin–orbit coupling."], "structure": {"cell": {"a": 7.451, "b": 4.269, "c": 7.52, "beta": 107.82}, "sites": [["La", "2m", 0.2371, 0, 0.7733], ["La", "2n", 0.2413, 0.5, 0.2361], ["Ir", "1a", 0, 0, 0], ["As", "1e", 0.5, 0.5, 0], ["Se", "1f", 0, 0.5, 0.5], ["Se", "1g", 0.5, 0, 0.5]], "relaxed_in": "r²SCAN+rVV10", "starting_structure": "a calculated one from the Alexandria database"}, "values": {"mean_charges_e": {"La": 1.6, "Ir": -1.93, "As": -1.72, "Se": -1.38}, "charges_of_unlike_sites_e": {"La1": 1.57, "La2": 1.63}, "mean_basin_volumes_Å3": {"La": 22.8, "Ir": 34.0, "As": 34.1, "Se": 34.3}}, "ground_state": {"method": "r²SCAN+rVV10", "program": "our DFT code", "energy_above_hull_meV_per_atom": 45, "magnetic_order": "none"}, "run_times": {"this_property": ["Our DFT code, r²SCAN+rVV10 single point with Bader charges (8 atoms, 384 k-points): 17 s on 16 vCPUs (AMD EPYC)."]}}